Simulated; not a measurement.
{"formula": "La10Sn4O3", "space_group": "I4/mmm", "property": "electron–phonon coupling and superconductivity", "method": {"name": "Harmonic phonons and their coupling to the electrons by linear response in r²SCAN, without spin–orbit coupling, and then the isotropic Eliashberg equations, with an assumed μ* of 0.13, the conventional value (arXiv:cond-mat/9604124), which we take at the phonons' root mean square energy", "program": "dft", "known_error": "In our tests on 39 superconductors it gave 0.3 to 5.5 times the measured transition temperature, and typically 1.3 times, on 20 its λ was typically 1.5 times the value inferred from experiment, and a few metals that hardly superconduct, or don't, got transitions of up to 12 K."}, "notes": ["The mesh of phonons stands for a supercell 15 Å wide. The electrons' smearing of 0.4 eV, with which the phonons were calculated, can hide a weak charge-density wave. For the sums over the Fermi surface, the phonons and their coupling were interpolated onto a much denser mesh.", "Our own script gets the gap at 0 K, which is Δ and not 2Δ, from the isotropic transition by Mitrović's fit, the coherence length from that gap, and the penetration depth from λ and the plasma energy, as means over directions for a crystal without defects."], "values": {"electron_phonon_coupling_lambda": 0.69, "lambda_by_the_element_that_moves": {"La": 0.46, "Sn": 0.16, "O": 0.07}, "three_lowest_branches_share_of_lambda_percent": 11, "most_strongly_coupled_share_of_the_zone_that_gives_half_of_lambda_percent": 45, "superconducting_temperature_K": 2.9, "superconducting_temperature_at_other_mu_star_K": {"0.10": 4.0, "0.16": 2.1}, "superconducting_temperature_anisotropic_K": 3.0, "superconducting_temperature_by_mcmillans_formula_K": 3.2, "superconducting_temperature_by_allen_and_dynes_formula_K": 3.3, "superconducting_gap_meV": 0.45, "gap_spread_percent": 30, "london_penetration_depth_nm": 80, "coherence_length_nm": 98, "sommerfeld_coefficient_with_phonon_enhancement_mJ_per_K2_per_mol_of_formula_units": 57, "states_of_both_spins_at_fermi_level_per_eV_per_atom": 0.84, "plasma_energy_eV": 3.2, "root_mean_square_fermi_speed_1e6_m_per_s": 0.36, "coupling_weighted_logarithmic_mean_phonon_energy_meV": 11, "coupling_weighted_root_mean_square_phonon_energy_meV": 15, "lambda_times_mean_square_phonon_energy_meV2": 160, "phonon_energy_below_which_half_of_lambda_lies_meV": 10, "highest_phonon_energy_meV": 45}, "structure": {"cell": {"a": 5.006, "c": 37.282}, "sites": [["La", "4c", 0, 0.5, 0], ["La", "4e", 0, 0, 0.0682], ["La", "4e", 0, 0, 0.2125], ["La", "8g", 0, 0.5, 0.1358], ["Sn", "4e", 0, 0, 0.301], ["Sn", "4e", 0, 0, 0.4317], ["O", "2a", 0, 0, 0], ["O", "4e", 0, 0, 0.1389]], "relaxed_in": "r²SCAN", "starting_structure": "a calculated one from the Alexandria database"}, "ground_state": {"method": "r²SCAN", "program": "dft", "energy_above_hull_meV_per_atom": 23, "magnetic_order": "none"}, "notes_on_the_results": {"notes": ["The anisotropic transition temperature is from equations that let the gap vary over the Fermi surface, and follow the density of states away from the Fermi level. At a quarter of that temperature, the middle 90% of the states at the Fermi level have gaps of 0.38 to 0.52 meV, a spread of 30% of their mean.", "With an eighth of the points on the mesh for the Fermi surface, λ comes out within 1%, and the transition within 0.1 K. The full mesh's density of states is within 3% of the converged one. The phonons' own mesh wasn't refined. The phonons were calculated directly at none of the wavevectors that would double the primitive cell, so an instability there could be missed."]}, "run_times": {"this_property": ["r²SCAN single point, 2 runs (17 atoms): 12 s (25 k-points) and 31 s (200 k-points) on 4 vCPUs (Intel Xeon 6975P-C).", "r²SCAN relaxation (17 atoms, 81 k-points, 5 steps): 83 s on 4 vCPUs (Intel Xeon Platinum 8259CL).", "r²SCAN DFPT electron–phonon coupling with its ground state, Boltzmann resistivity and Eliashberg equations (17 atoms, 72 k-points, 9-point q-mesh, 1,944-point fine k- and q-mesh): 86 min on 60 vCPUs (Intel Xeon).", "Together these used 86 vCPU-hours."]}}